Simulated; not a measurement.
{"series": "Kinks in the step along [1-10] on Rh(110)", "what_changes": "the kinks' spacing", "about": "These values are gathered from the members' own records, and the series may have further members that aren't given here. A pair of members is compared in the methods that have both. The methods disagree on it if two put it in opposite orders, each by more than any stated margin, and it's otherwise too close to tell if one is within that margin. Signs are counted likewise. A percentage is null where the mean size is within the margin. Agreement between methods doesn't show that they're right.", "quantities": [{"quantity": "the kink's energy, in meV", "methods_and_checks": ["Single points in VASP on PBEsol's structures, each stretched to the method's own bulk lattice, at 0 K and with no reconstruction. The slabs are about 12.5 Å thick, with 0.3 eV of smearing. The method missed our check against ten measured kink energies: r²SCAN+rVV10 was within about 35% on Cu, Ag and Ni, up to 53% high on Pt, and far off on Pb. It was far off on TiN too, in a comparison that isn't like for like."], "members": [{"member": "8.0 Å", "note": "In r²SCAN+rVV10, spin lowers the thinner kinked slab by 26 meV for each kink, so that method's values, which are without spin, aren't of its lowest state. The other methods weren't tried with spin.", "r²SCAN+rVV10": 284.0, "PBEsol": 287.0, "RPBE": 235.0, "LDA": 297.0}, {"member": "10.7 Å", "note": "A numerical check moves PBEsol's 285 meV by 47 meV, so the values may be off by about as much. In r²SCAN+rVV10, spin lowers the thinner kinked slab by 13 meV for each kink, so that method's values, which are without spin, aren't of its lowest state. The other methods weren't tried with spin.", "r²SCAN+rVV10": 284.0, "PBEsol": 285.0, "RPBE": 233.0, "LDA": 295.0}], "agreement": {"margin": 15.0, "all methods": {"on_each_member's_sign": {"agree": 2, "disagree": 0}, "on_each_pair's_order": {"agree": 0, "disagree": 0, "too_close_to_tell": 1}}, "PBEsol against r²SCAN+rVV10": {"on_each_member's_sign": {"agree": 2, "disagree": 0}, "on_each_pair's_order": {"agree": 0, "disagree": 0, "too_close_to_tell": 1}, "mean_difference": 2.0, "mean_absolute_difference_as_percent_of_the_mean_size": 0.7, "mean_absolute_difference_in_changes_between_members_as_percent_of_their_mean_size": null}, "RPBE against r²SCAN+rVV10": {"on_each_member's_sign": {"agree": 2, "disagree": 0}, "on_each_pair's_order": {"agree": 0, "disagree": 0, "too_close_to_tell": 1}, "mean_difference": -50.0, "mean_absolute_difference_as_percent_of_the_mean_size": 17.6, "mean_absolute_difference_in_changes_between_members_as_percent_of_their_mean_size": null}, "LDA against r²SCAN+rVV10": {"on_each_member's_sign": {"agree": 2, "disagree": 0}, "on_each_pair's_order": {"agree": 0, "disagree": 0, "too_close_to_tell": 1}, "mean_difference": 12.0, "mean_absolute_difference_as_percent_of_the_mean_size": 4.2, "mean_absolute_difference_in_changes_between_members_as_percent_of_their_mean_size": null}}}]}